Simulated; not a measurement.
{"formula": "C18H32O22Y2", "space_group": "P-1", "property": "spin–orbit splittings at the band edges", "method": {"name": "r²SCAN with spin–orbit coupling", "program": "dft", "known_error": "In our tests on 11 semiconductors with no atom heavier than tellurium, r²SCAN's split-off energies were typically 5% under the measured ones (in Carrier and Wei, arXiv:cond-mat/0403409), while its gaps are usually too narrow, and its spin splittings have had only one test against measurement (Sakano et al., arXiv:1205.3005)."}, "notes": ["The bands, and so the gap, were made self-consistent with spin–orbit coupling, with no atom moved.", "The crystal has an inversion, which with time reversal keeps every level twofold, so no band's spins are split.", "Coordinates of k are in the reciprocal axes of the conventional cell.", "The remaining notes are on the crystal's structure and ground state.", "The gap in r²SCAN+rVV10 is typically 20 to 30% too narrow, by our tests."], "caution": "The crystal's structure or ground state is in some doubt; see the notes after the results.", "structure": {"cell": {"a": 9.092, "b": 9.309, "c": 9.629, "alpha": 75.65, "beta": 64.31, "gamma": 90.25}, "sites": [["Y", "2i", 0.065, 0.1213, 0.1401], ["H", "2i", -0.0219, 0.2428, 0.883], ["H", "2i", 0.0819, 0.6642, -0.0095], ["H", "2i", 0.096, 0.5757, 0.3167], ["H", "2i", 0.1262, 0.3135, 0.3942], ["H", "2i", 0.1795, 0.0761, 0.3909], ["H", "2i", 0.225, 0.4398, 0.9777], ["H", "2i", 0.3162, 0.3752, 0.0825], ["H", "2i", 0.3109, 0.6532, 0.4695], ["H", "2i", 0.3335, 0.169, 0.23], ["H", "2i", 0.2909, 0.7975, 0.1739], ["H", "2i", 0.3088, 0.9747, 0.5817], ["H", "2i", 0.4322, 0.6564, 0.8456], ["H", "2i", 0.4655, 0.4782, 0.6775], ["H", "2i", 0.4504, 0.7001, 0.9849], ["H", "2i", 0.4381, 0.932, 0.315], ["H", "2i", 0.4797, 0.8072, 0.1301], ["C", "2i", 0.0116, 0.1631, 0.6364], ["C", "2i", 0.0162, 0.57, 0.4411], ["C", "2i", 0.0478, 0.3081, 0.5185], ["C", "2i", 0.2243, 0.6584, 0.7182], ["C", "2i", 0.2986, 0.0476, 0.8386], ["C", "2i", 0.33, 0.6103, 0.5753], ["C", "2i", 0.4295, 0.0019, 0.5719], ["C", "2i", 0.4423, 0.0391, 0.6928], ["C", "2i", 0.4474, 0.5212, 0.5708], ["O", "2i", 0.0146, 0.2915, 0.9441], ["O", "2i", 0.0764, 0.0523, 0.5913], ["O", "2i", 0.0862, 0.8551, 0.2153], ["O", "2i", 0.1237, 0.7477, 0.7047], ["O", "2i", 0.1537, 1.0038, 0.8677], ["O", "2i", 0.2172, 0.3598, 0.0694], ["O", "2i", 0.2333, 0.0976, 0.2729], ["O", "2i", 0.2399, 0.613, 0.8465], ["O", "2i", 0.3239, 0.1036, 0.9356], ["O", "2i", 0.3819, 0.7384, 0.1601], ["O", "2i", 0.4855, 0.3166, 0.1224]], "relaxed_in": "r²SCAN+rVV10", "starting_structure": "a measured one from the Crystallography Open Database"}, "values": {"r²SCAN_gap_without_the_coupling_eV": 2.64, "r²SCAN_gap_with_the_coupling_eV": 2.64, "valence_top_at": "zone-boundary point k = (0, 0, 0.5)", "conduction_bottom_at": "zone-boundary point k = (0, 0, 0.5)", "valence_spin_splitting_meV": 0, "valence_spin_splitting_coefficient_α_eV_Å": 0, "conduction_spin_splitting_meV": 0, "conduction_spin_splitting_coefficient_α_eV_Å": 0}, "ground_state": {"method": "r²SCAN+rVV10", "program": "dft", "energy_above_hull_meV_per_atom": 125, "magnetic_order": "none"}, "notes_on_the_results": {"notes": ["Without the coupling, neither edge is a threefold level that lies clear of the other bands, so no split-off energy is given.", "The remaining notes are on the crystal's structure and ground state.", "Its volume ends 5% smaller than in the measured structure from which it began."]}, "run_times": {"this_property": ["r²SCAN single point, 2 runs (74 atoms): 11 s (18 k-points) and 26 s (4×4×4 k-mesh) on 16 vCPUs (AMD EPYC).", "r²SCAN single point with band energies, 2 runs (74 atoms, 18 k-points): 12 s (bands at 7 k-points) and 37 s (bands at 96 k-points) on 16 vCPUs (AMD EPYC).", "r²SCAN+SOC single point with band energies (74 atoms, 18 k-points, with a search for the band edges over many further k-points): 35 s on 16 vCPUs (AMD EPYC).", "Together these used 32 vCPU-minutes."]}}